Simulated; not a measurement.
{"formula": "Ho2Be2GeO7", "space_group": "P-42_1m", "property": "relaxed structure and formation energy", "method": {"name": "r²SCAN", "program": "our DFT code", "known_error": "On compounds of trivalent lanthanides with 4f in the core in our tests, it missed measured volumes by 1.5% and five formation enthalpies by 0.1 eV per atom on average. Its competing phases and elements may have used any of our builds. Put on one zero, their energies agreed within 0.13 meV per atom in nine of ten, but about one magnetic run in fifty ended in another state."}, "notes": ["A learned potential took the relaxation's first steps, and DFT finished it. No distortion of lower symmetry was looked for, except any that an order of spins or orbitals brings, so the crystal may be unstable against one.", "The hull is built from a list of measured and predicted phases of these elements, in the same method. Most of those were relaxed by a learned potential and then loosely by DFT, which in a few left the potential's cell as it was.", "A label such as O1 counts that element's sites, in the structure's order.", "Our list of phases has no other structure of this formula, so none was compared.", "The relaxed crystal is itself among the listed phases, one from the Materials Project.", "Ho is calculated as trivalent, with its 4f electrons held in the core, so their moment and levels are left out. Its PAW file is pslibrary's, regenerated with an added f projector that was set by agreement with VASP.", "Holding 4f in the core leaves false steps in formation energy from one lanthanide to the next. In our tests against measurement, and relative to La₂O₃, the sesquioxides in plain r²SCAN are bound too weakly by 0.4 eV for each Pr, 0.25 for Nd and 0.1 for Sm, and too strongly by up to 0.1 for Tb to Er and 0.2 for Tm. Gd's and Lu's, with 4f in the valence, are 0.15 and 0.2 too weak on that scale. The steps are smaller in alloys. The energy above the hull mostly cancels these steps. A frozen 4f shell overstates the lanthanides' contraction. In our r²SCAN tests against measured cells, insulators' volumes were typically 2% too large with Pr or Nd and 1 to 2% too small with Dy to Tm, against 0.5% too large with Y, La or Lu.", "The gap in r²SCAN is usually too narrow, but the 4f levels that are left out, above all Pr's and Tb's, can really lie inside a wide gap, and make the real one narrower still."], "values": {"formation_energy_eV_per_atom": -3.155, "energy_above_hull_meV_per_atom": 0, "band_gap_eV": 5.28, "gap_is_direct": true, "least_direct_gap_eV": 5.28, "density_g_per_cm3": 6.86, "volume_Å3_per_atom": 10.74, "magnetic_order_without_4f_moments": "none", "dimensions_of_bonding": 3, "is_polar": false, "nearest_neighbours_Å": {"Be–O": 1.56, "Ge–O": 1.74, "Ho–O": 2.24}, "neighbours": {"Ho": "8 O at 2.24 to 2.56 Å", "Be": "4 O (1 at 1.56, 1 at 1.58 and 2 at 1.68 Å) [BeO₄ tetrahedron, angles 100 to 118°]", "Ge": "4 O at 1.74 Å [GeO₄ tetrahedron]", "O1": "2 Be at 1.56 Å (130° apart) and 2 Ho at 2.24 Å", "O2": "1 Be at 1.58 Å and 3 Ho (1 at 2.33 and 2 at 2.43 Å)", "O3": "1 Be at 1.68 Å, 1 Ge at 1.74 Å and 2 Ho at 2.32 and 2.56 Å"}, "shortest_distances_of_other_pairs_Å": {"Be–Be": 2.82, "Be–Ge": 2.87, "Ho–Be": 3.02, "Ho–Ho": 3.29, "Ho–Ge": 3.64}, "lowest_mixture_of_other_formulas": [{"formula": "Ho4GeO8", "space_group": "Pnma", "share_of_atoms": 0.361, "formation_energy_eV_per_atom": -3.503, "structure_is_by_analogy": true}, {"formula": "BeO", "space_group": "P6_3mc", "share_of_atoms": 0.333, "formation_energy_eV_per_atom": -2.978, "structure_is_from": "the Materials Project"}, {"formula": "Ho2Ge2O7", "space_group": "Fd-3m", "share_of_atoms": 0.306, "formation_energy_eV_per_atom": -2.89, "structure_is_from": "the Materials Project"}], "energy_above_that_mixture_meV_per_atom": -14}, "structure": {"cell": {"a": 7.355, "c": 4.763}, "sites": [["Ho", "4e", 0.158, 0.658, 0.4942], ["Be", "4e", 0.3645, 0.8645, 0.0489], ["Ge", "2a", 0, 0, 0], ["O", "2c", 0, 0.5, 0.8124], ["O", "4e", 0.3577, 0.8577, 0.7177], ["O", "8f", 0.0817, 0.1709, 0.7816]], "relaxed_in": "r²SCAN", "before_relaxation": {"source": "a calculated one from the Materials Project", "space_group": "P-42_1m", "cell": {"a": 7.43, "c": 4.806}, "sites": [["Ho", "4e", 0.1577, 0.6577, 0.4933], ["Be", "4e", 0.3648, 0.8648, 0.0493], ["Ge", "2a", 0, 0, 0], ["O", "2c", 0, 0.5, 0.8118], ["O", "4e", 0.3582, 0.8582, 0.7184], ["O", "8f", 0.0815, 0.1714, 0.7809]]}}, "notes_on_the_results": {"notes": ["Through its 8 O, Ho shares a face with 1 Ho, edges with 4 Ho and 3 Be, and corners with 3 Be and 4 Ge. Through its 4 O, Be shares edges with 3 Ho, and corners with 3 Ho, 1 Be (Be–O–Be 130°) and 2 Ge. Through its 4 O, Ge shares corners with 8 Ho and 4 Be.", "The formation energy is relative to hcp Ho (taken without spin, though weak 5d moments would lower that metal by about 20 meV per atom in r²SCAN with 4f frozen), hcp Be, diamond Ge and O₂ molecules.", "No moments survive from a start with parallel spins.", "The band gap is direct, at Γ."]}, "run_times": {"relaxation_and_ground_state": ["The learned potential PET-OMat, first guess at the structure, which DFT may not use (24 atoms): 7 s on 4 vCPUs (AMD EPYC).", "Our DFT code, r²SCAN single point, 2 runs (24 atoms): 25 s (45 k-points, spin-polarised) and 32 s (144 k-points) on 4 vCPUs (Intel Xeon).", "Our DFT code, r²SCAN relaxation (24 atoms, 45 k-points, 5 steps): 23 s on 4 vCPUs (Intel Xeon).", "Our DFT code, r²SCAN single point with band energies (24 atoms, 45 k-points, bands at 33 k-points): 5 s on 16 vCPUs (AMD EPYC).", "Our DFT code, r²SCAN single point with band energies (24 atoms, 45 k-points, bands at 3 k-points): 15 s on 4 vCPUs (Intel Xeon).", "Together these used 8.1 vCPU-minutes."]}}